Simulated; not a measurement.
{"formula": "Rb4SrCl6", "space_group": "R-3c", "property": "spin–orbit splittings at the band edges", "method": {"name": "r²SCAN with spin–orbit coupling", "program": "dft", "known_error": "In our tests on 11 semiconductors with no atom heavier than tellurium, r²SCAN's split-off energies were typically 5% under the measured ones (in Carrier and Wei, arXiv:cond-mat/0403409), while its gaps are usually too narrow, and its spin splittings have had only one test against measurement (Sakano et al., arXiv:1205.3005)."}, "notes": ["The bands, and so the gap, were made self-consistent with spin–orbit coupling, with no atom moved.", "The crystal has an inversion, which with time reversal keeps every level twofold, so no band's spins are split.", "The remaining notes are on the crystal's structure and ground state.", "The gap of a halide in r²SCAN+rVV10 is typically 25 to 35% too narrow, by our tests."], "values": {"r²SCAN_gap_without_the_coupling_eV": 5.75, "r²SCAN_gap_with_the_coupling_eV": 5.71, "valence_top_at": "Γ", "conduction_bottom_at": "Γ", "valence_spin_splitting_meV": 0, "valence_spin_splitting_coefficient_α_eV_Å": 0, "conduction_spin_splitting_meV": 0, "conduction_spin_splitting_coefficient_α_eV_Å": 0}, "structure": {"cell": {"a": 12.629, "c": 15.766}, "sites": [["Rb", "6a", 0, 0, 0.25], ["Rb", "18e", 0.374, 0, 0.25], ["Sr", "6b", 0, 0, 0], ["Cl", "36f", 0.0301, 0.1964, 0.3945]], "relaxed_in": "r²SCAN+rVV10", "starting_structure": "a calculated one from the Alexandria database"}, "ground_state": {"method": "r²SCAN+rVV10", "program": "dft", "energy_above_hull_meV_per_atom": 18, "magnetic_order": "none"}, "notes_on_the_results": {"notes": ["Without the coupling, neither edge is a threefold level that lies clear of the other bands, so no split-off energy is given."]}, "run_times": {"this_property": ["r²SCAN single point, 2 runs (22 atoms): 26 s (3×3×3 k-mesh) and 29 s (54 k-points) on 4 vCPUs (Intel Xeon).", "r²SCAN single point with band energies, 2 runs (22 atoms, 3×3×3 k-mesh): 14 s (bands at 14 k-points) and 27 s (bands at 28 k-points) on 16 vCPUs (Intel Xeon).", "r²SCAN+SOC single point with band energies (22 atoms, 3×3×3 k-mesh, with a search for the band edges over many further k-points): 33 s on 16 vCPUs (Intel Xeon).", "Together these used 23 vCPU-minutes."]}}